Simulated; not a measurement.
{"formula": "Ca2NpF8", "space_group": "I4/mmm", "property": "refractive index and optical absorption", "method": {"name": "r²SCAN by independent particles, moved to HSE06's gap, without excitons, local fields, phonons or spin–orbit coupling", "program": "dft", "known_error": "We have no test on magnets, and in our tests on 54 other crystals with direct gaps over 1.2 eV, it missed the refractive index measured below the gap by 3% on average."}, "notes": ["Spin–orbit coupling, which is left out, splits a partly filled f shell, and may change the gap and this spectrum markedly.", "The onsets share the error of HSE06's gap. We have no test on such magnets, and in our tests on four magnetic dioxides of actinides HSE06 missed the measured gap by 0.3 eV on average.", "Coordinates of k are in the reciprocal axes of the conventional cell.", "The remaining notes are on the crystal's structure and ground state.", "A partly filled 5f shell has several states in r²SCAN, and a calculation can end in one that is up to 0.1 eV per atom above the lowest, with another gap and another ranking of the magnetic orders.", "The ground state's moments on neptunium are the spins alone, without the orbital moments that spin–orbit coupling brings. The real moments on neptunium, and their order, may be quite different, or they may vanish.", "r²SCAN puts the filled 5f levels of neptunium too high and the empty ones too low, so the real gap may be much wider than r²SCAN's, as it was by 1.5 to 2 eV in our tests of three dioxides.", "With spin–orbit coupling a gap in r²SCAN is usually too narrow, so it needn't be nearer the real one than the gap without.", "r²SCAN can choose the wrong magnetic order, or give one to a crystal that really has none."], "caution": "Some of these results are doubtful; see the notes after them.", "structure": {"cell": {"a": 5.518, "c": 10.789}, "sites": [["Ca", "4d", 0, 0.5, 0.25], ["Np", "2a", 0, 0, 0], ["F", "16m", 0.2317, 0.2317, 0.1273]], "relaxed_in": "r²SCAN", "starting_structure": "a calculated one, made by putting other elements into a structure from the Materials Project or the Crystallography Open Database and relaxing it with the learned potential PET-OMat"}, "values": {"refractive_index_at_long_wavelengths": 1.49, "electronic_permittivity": 2.23, "refractive_index_at_589_nm": 1.5, "refractive_index_at_589_nm_by_polarisation": {"across c": 1.5, "along c": 1.51}, "birefringence_at_long_wavelengths": 0.015, "birefringence_at_589_nm": 0.016, "abbe_number": 81, "onset_of_direct_absorption_at_1_per_μm_eV": 6.98, "onset_above_band_gap_eV": 2.9, "onset_of_direct_absorption_at_10_per_μm_eV": 7.14, "direct_absorption_at_589_nm_per_μm": 0, "efficiency_of_an_ideal_solar_cell_0.5_μm_thick_by_direct_absorption_percent": 0.0}, "ground_state": {"method": "r²SCAN", "program": "dft", "energy_above_hull_meV_per_atom": 50, "magnetic_order": "ferromagnetic", "kind_of_order_is_decided_in_this_method": false}, "notes_on_the_results": {"notes": ["Every transition is moved up by 2.37 eV, which makes the least direct gap 4.12 eV, as in HSE06. The band gap in HSE06 is 4.08 eV, and without phonons nothing is absorbed between the two.", "The transition across r²SCAN's least direct gap, at the zone-boundary point k = (0.5, 0, 0.5), is forbidden or nearly so: its Kane energy 2|p|²/m is under 0.01 eV. No transition at that point up to 3.0 eV higher has a mean Kane energy of 1 eV.", "Direct absorption that is under 1 per μm, but can still matter in a thick piece, begins at the least direct gap of 4.12 eV.", "Some polarisation reaches 1 per μm at 4.13 eV, but from 4.21 to 6.95 eV none does, and only at 7.11 eV do they all. By axis, it is first reached at 6.96 eV across c and 4.13 eV along c. In between, the strongest absorption falls back to 0.00 per μm, at 4.48 eV.", "Up to 11 eV, the mean ε₂, smoothed by 0.1 eV, has peaks of 0.47 at 7.2 eV, 0.79 at 8.2 eV and 1.1 at 9.2 eV.", "The shift exceeds the gap that it corrects, so the strength of the absorption near the edge is uncertain. Where that absorption is strong, the index is uncertain too, even at long wavelengths. In a magnet one shift for all transitions is crude, and those within an ion's own shell, which colour many such crystals, are missing. With Np, spin–orbit coupling could lower the edge by anything from almost nothing to about 1.2 eV, and no value from this spectrum is corrected for that. If p, d or f levels of Np form a band edge, spin–orbit coupling mixes them, which can brighten a weak or forbidden transition, though not one that parity forbids, and can shrink the spread between polarisations. r²SCAN misplaces the f levels of Np, so the transitions from or to them are unreliable.", "A weaker band lies below the main absorption, and the onset at 1 per μm may be either's.", "The remaining notes are on the crystal's structure and ground state.", "The magnetic order is undecided, since the lowest states are too close to rank with confidence."]}, "run_times": {"this_property": ["HSE06 single point with band energies, 2 runs (11 atoms, 75 k-points, bands at 6 k-points, spin-polarised): 2.7 to 3.9 min each on 16 vCPUs (Intel Xeon).", "PBEsol+U single point, 2 runs (11 atoms, 16 k-points, spin-polarised): 6 to 8 s each on 4 vCPUs (Intel Xeon).", "PBEsol+U search for the lowest filling of the orbitals (11 atoms, 16 k-points, spin-polarised, light settings): 38 s on 4 vCPUs (Intel Xeon).", "r²SCAN single point with independent-particle optics, 2 runs (11 atoms, 256 k-points, spin-polarised): 85 s (1 k-point for the optics, 39 empty bands) and 6.9 min (57 empty bands, k·p interpolation between the k-points) on 4 vCPUs (Intel Xeon).", "Together these used 2.4 vCPU-hours."]}}